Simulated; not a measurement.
{"formula": "Zr6Rh7Al16", "space_group": "Fm-3m", "property": "magnetic ground state among collinear orders", "method": {"name": "r²SCAN", "program": "dft", "known_error": "On metals with no moment on V to Ni or in an f shell in our tests, it told rightly whether a magnet has a net moment or is an antiferromagnet in 4 of 7, gave moments to 7 of 18 that have no magnetic order, and made weak magnets' moments several times too large. Its competing phases and elements may have used one too. Put on one zero, their energies agreed within 0.13 meV per atom in nine of ten, but about one magnetic run in fifty ended in another state."}, "notes": ["The moments are spins alone, and a site's is that within a sphere whose radius is about 0.4 of its atom's shortest bond.", "A label such as Rh2 counts that element's sites, in the structure's order."], "caution": "Some of these results are doubtful; see the notes after them.", "values": {"magnetic_order": "ferromagnetic", "kind_of_order_is_decided_in_this_method": true, "net_moment_μB_per_formula_unit": 2.44, "magnetisation_T": 0.061, "site_moments_μB": {"Zr": 0.17, "Rh2": 0.04}, "spin_polarisation_at_fermi_level_percent": -9, "list_of_orders": [{"order": "parallel spins", "energy_meV_per_magnetic_atom": 0}, {"order": "no moments", "energy_meV_per_magnetic_atom": 4.3}]}, "structure": {"cell": {"a": 12.273}, "sites": [["Zr", "24e", 0.3102, 0, 0], ["Rh", "4a", 0, 0, 0], ["Rh", "24d", 0, 0.25, 0.25], ["Al", "32f", 0.1195, 0.1195, 0.1195], ["Al", "32f", 0.3355, 0.3355, 0.3355]], "relaxed_in": "r²SCAN", "starting_structure": "a calculated one from the Materials Project"}, "ground_state": {"method": "r²SCAN", "program": "dft", "energy_above_hull_meV_per_atom": 0}, "notes_on_the_results": {"notes": ["By their coarse meshes of k-points, the list's energies can be several meV off.", "The polarisation is averaged over about 0.1 eV, and is negative since it favours the minority spin.", "DFT often gives a metal weak moments that the real one lacks, so this one's may not be real.", "This is the lowest state found from 11 collinear starts. The list's distances and energies, per Zr, are from rougher runs with fewer k-points, on the structure relaxed from parallel spins. With the full k-points, and relaxed only where that promised a gain, the best other state lies 5.1 meV per Zr higher."]}}